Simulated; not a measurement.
{"formula": "RbBO2", "space_group": "R-3c", "property": "relaxed structure and ground state", "method": {"name": "PBE0", "program": "dft", "in_general": "The crystal is relaxed with density functional theory in a plane-wave PAW code, using PBE0, a hybrid functional with a quarter of exact exchange, with spin. DFT starts from a learned potential's guess (PET-MAD or PET-OMat) where that lies near the starting structure, and from the starting structure too where the guess goes far. A few collinear magnetic orders are tried wherever a moment survives, and the relaxation keeps the starting symmetry unless such an order lowers it. All this is at 0 K, for perfectly ordered crystals, without zero-point energy, spin–orbit coupling, a Hubbard U or long-range dispersion forces. Here r²SCAN relaxes each crystal first and searches its magnetic orders. PBE0 then relaxes it again on a coarser k-mesh, and its energy is corrected to the usual mesh by the change that r²SCAN shows between the two. In HSE06, where we tested it, that leaves an error of about 2 meV per atom in an insulator, and up to 20 in a metal. Where both functionals give a crystal no moments and a gap of over 0.15 eV, and r²SCAN shows that the coarser mesh displaces its structure, that is corrected in the same way."}, "values": {"volume_Å3_per_atom": 16.59, "density_g_per_cm3": 3.21, "formation_energy_eV_per_atom": -2.346, "band_gap_eV": 6.34, "least_direct_gap_eV": 6.34, "magnetic_order": "none"}, "structure": {"cell": {"a": 13.195, "c": 7.922}, "sites": [["Rb", "18e", 0.44, 0, 0.25], ["B", "18e", 0.1092, 0, 0.25], ["O", "18e", 0.2088, 0, 0.25], ["O", "18e", 0.8956, 0, 0.25]], "relaxed_in": "PBE0", "starting_structure": "a measured one from the Crystallography Open Database", "before_relaxation": {"space_group": "R-3c", "cell": {"a": 13.157, "c": 7.743}, "sites": [["Rb", "18e", 0.4382, 0, 0.25], ["B", "18e", 0.1092, 0, 0.25], ["O", "18e", 0.2091, 0, 0.25], ["O", "18e", 0.8954, 0, 0.25]]}}, "measured": ["Measured at an unlisted temperature: a = 13.157 Å and c = 7.743 Å (Schmid and Schnick, Acta Crystallographica C, 2004; COD 2014187). The relaxed volume is 2.9% larger. In the measured cell, the relaxed fractional coordinates put every atom within 0.03 Å of its measured place."], "notes_on_the_results": {"notes": ["Relaxed RbBO₂: space group R-3c, 24 atoms in the primitive cell, 16.59 Å³ per atom, 3.21 g/cm³", "Neighbours: Rb has 7 O at 2.91 to 3.06 Å. B has 3 O (1 at 1.31 and 2 at 1.41 Å). O1 has 1 B at 1.31 Å and 5 Rb (2 at 2.91, 1 at 3.05 and 2 at 3.06 Å). O2 has 2 B at 1.41 Å (124° apart) and 2 Rb at 2.93 Å. The shortest Rb–B distance is 3.25 Å and Rb–Rb 3.59 Å.", "Formation energy: −2.346 eV per atom, from bcc Rb (space group Im-3m), α-rhombohedral B (space group R-3m) and O₂ molecules.", "Magnetism: no moments.", "r²SCAN had relaxed the crystal to 16.12 Å³ per atom.", "Band gap (PBE0): 6.34 eV, direct, at Γ. On this structure r²SCAN's gap is 4.42 eV, and direct."]}, "run_times": {"this_calculation": ["The learned potential PET-MAD, first guess at the structure, which DFT may not use (24 atoms): 9 s on 4 vCPUs (AMD EPYC).", "r²SCAN single point, 4 runs (24 atoms): from 7 s (2×2×2 k-mesh) to 16 s (5×5×5 k-mesh) on 4 vCPUs (AMD EPYC), summing to 54 s.", "r²SCAN relaxation (24 atoms, 3×3×3 k-mesh, 5 steps): 7 s on 16 vCPUs (AMD EPYC).", "PBE0 relaxation (24 atoms, 2×2×2 k-mesh, 6 steps): 17 s on 16 vCPUs (AMD EPYC).", "r²SCAN single point with band energies (24 atoms, 3×3×3 k-mesh, bands at 44 k-points): 6 s on 16 vCPUs (AMD EPYC).", "r²SCAN single point with band energies (24 atoms, 3×3×3 k-mesh, bands at 9 k-points): 7 s on 4 vCPUs (AMD EPYC).", "PBE0 single point with band energies (24 atoms, 3×3×3 k-mesh, bands at 2 k-points): 20 s on 16 vCPUs (AMD EPYC).", "Together these used 18 vCPU-minutes."]}}